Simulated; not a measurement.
{"formula": "Ba2PdPt3Ga4", "space_group": "P-4m2", "property": "Bader charges", "method": {"name": "r²SCAN, with Bader's analysis of the density", "program": "our DFT code", "known_error": "In our tests on over 100 crystals, our DFT code's and VASP's mean charges of an element differed by 0.01 e in the median, and by about 0.3 e at most, in perchlorates, where our DFT code's match a calculation with all the electrons."}, "notes": ["Sites are numbered by element in the order of the structure's list, and are given only where an element's atoms differ by 0.05 e or more.", "A Bader charge is not an oxidation state: in a salt it's usually smaller, and in an alloy it also counts how the atoms share the space.", "Our own script averages the atoms' charges, and gives any maximum of the density on a bond between two like atoms of a non-metal or metalloid to those atoms.", "Electrons between the atoms, as in an electride, count as an atom's unless the density has a maximum there.", "The values leave out spin–orbit coupling."], "values": {"mean_charges_e": {"Ba": 1.3, "Pd": -0.6, "Pt": -1.24, "Ga": 0.43}, "charges_of_unlike_sites_e": {"Pt1": -1.07, "Pt2": -1.33, "Ga1": 0.47, "Ga2": 0.47, "Ga3": 0.39}, "mean_basin_volumes_Å3": {"Ba": 24.1, "Pd": 21.0, "Pt": 26.4, "Ga": 15.5}}, "structure": {"cell": {"a": 4.515, "c": 10.317}, "sites": [["Ba", "2g", 0, 0.5, 0.2465], ["Pd", "1a", 0, 0, 0], ["Pt", "1b", 0.5, 0.5, 0], ["Pt", "2g", 0, 0.5, 0.6245], ["Ga", "1c", 0.5, 0.5, 0.5], ["Ga", "1d", 0, 0, 0.5], ["Ga", "2g", 0, 0.5, 0.8824]], "relaxed_in": "r²SCAN", "starting_structure": "a calculated one from the Alexandria database"}, "ground_state": {"method": "r²SCAN", "program": "our DFT code", "energy_above_hull_meV_per_atom": 26, "magnetic_order": "none"}, "run_times": {"this_property": ["Our DFT code, r²SCAN single point with Bader charges (10 atoms, 432 k-points): 51 s on 4 vCPUs (AMD EPYC)."]}}